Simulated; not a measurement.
{"material": "TiGe₂ on InP(001)", "family": "semiconductors under one contact", "design": {"semiconductor": "InP", "face": "(001)", "contact": "TiGe2"}, "name": "TiGe₂ on InP(001)", "semiconductor": "InP", "semiconductor_face": "(001)", "contact": "TiGe2", "contact_structure": "C54", "contact_space_group": "Fddd", "spin": "none, so any magnetic order is left out", "terminating_element": null, "segregated_element": null, "method": "Periodic cells of alternating semiconductor and contact, each with two interfaces and its own orientation of the contact, which takes the strain. The learned potential PET-MAD chose each cell's endings and arrangement. Our DFT code then relaxed all but the semiconductor's middle in r²SCAN (PAW, 480 eV). A barrier joins r²SCAN's Fermi level to the bulk's HSE06 band edges through the electrostatic potential in that middle, with spin–orbit coupling in the valence edge. It and the interface energy are means of the cell's two interfaces. The interface energy is against the bulk semiconductor and the strained contact, whose strain energy is the learned potential's, at the chemical potentials given, which are in the middle of any range that is left free, and against the pure element for any added atoms. That with no reservoir has each cell at the potentials that favour it least, of those that the two crystals allow. A relaxation has settled once its forces are under 0.12 eV/Å and the next step promises under 0.03 eV, or once they are under 0.35 eV/Å and two steps have gained under 0.03 eV.", "check_against_measurements": {"summary": "The calculated electron barriers were compared with 84 published values, for cleanly laid metals and a few silicides on 16 semiconductors, and their difference between two semiconductors under one contact was 0.42 eV off (root mean square), or 0.38 eV without two partly finished cases. Diamond, SiC, GaN and ZnO were then set aside, as their barriers had been 0.6 to 1.2 eV off in separate checks of changing the contact, and on the other eleven it was 0.30 eV off, against 0.58 eV for predicting none, with barriers that were 0.16 eV too low on average, and nearly 0.4 eV on ZnS, ZnTe and CdTe. The difference between two contacts on one III–V crystal was worse than predicting none, and so was that between two nitrides or other such compounds on Si or Ge. On Ge, counting a later comparison, six of the seven contacts that were calculated under 0.35 eV measure 0.49 to 0.60. The ordered alloys, InAs, GaSb, AlSb, AlP, BP, BAs, BeTe, CdSe, the polar faces of CdS, compound contacts on any of these but Si and Ge, hole barriers, interface energies and the effect of changing the face are unchecked.", "properties": {"electron barrier": {"bar": "missed, with an error in a change of 0.42 eV, against a bar of 0.40 and 1.50 for predicting no change, once two partly finished cases are counted", "least_change_taken_as_resolved": "0.45 eV"}}, "failed": {"a barrier's change between two contacts on one III–V crystal": "an error in a change of 0.22 eV, against a bar of 0.40 and 0.17 for predicting no change", "a barrier's change between two nitrides or other such compounds on Si or Ge": "an error in a change of 0.36 eV, against a bar of 0.40 and 0.26 for predicting no change"}}, "notes": ["every interface is clean and at 0 K; the search lets the outer 3 to 4 Å of each crystal mix, which for a reactive metal can take up most or all of the contact, as that may be only 11 Å thick", "the search is short and can miss the lowest arrangement, and the barriers have no image lowering or band bending", "the k-mesh is shifted to leave out the zone's centre, so states at a band's very edge aren't sampled; a negative barrier means that the Fermi level lies in the band, and its size is rough", "VASP supplied the band edges' small steps from the k-mesh to the true extrema, and the spin–orbit shift"], "caution": "Some of these results are doubtful; see the notes after them.", "electron_barrier_eV": 0.31, "hole_barrier_eV": 1.02, "hse06_band_gap_eV": 1.34, "interface_energy_J_per_m2": 0.81, "interface_energy_with_no_reservoir_J_per_m2": 1.29, "values_are": "means over the cells", "cells_without_a_result": 0, "barrier_standard_error_eV": 0.07, "barrier_standard_error_is": "from the 0.14 eV by which such a contact's cells usually scatter", "chemical_potentials_against_the_elements_eV": {"In": -0.38, "P": -0.38, "Ti": -0.6, "Ge": -0.3}, "cells": [{"contact_face": "(111)", "contact_strains_percent": [5.2, 1.9], "area_angstrom2": 104.6, "formula": "Ge55In48P55Ti35", "electron_barrier_eV": 0.25, "hole_barrier_eV": 1.09, "interface_energy_J_per_m2": 0.62, "rough_electron_barriers_at_the_semiconductors_upper_and_lower_faces_from_the_field_in_its_middle_eV": [0.32, 0.17], "k_mesh": [4, 2, 1], "largest_force_eV_per_angstrom": 0.093, "relaxation_settled": true, "thickest_mixed_layer_angstrom": 1.2, "contact_atoms": 90, "contact_atoms_over_3.6_angstrom_from_the_semiconductors": 57, "structure_from_the_learned_potential": {"lattice_angstrom": [[8.349, 0.0, 0.0], [0.0, 12.523, 0.0], [-1.818, -3.716, 39.566]], "species": ["Ge", "Ge", "Ge", "Ge", "Ge", "Ge", "Ge", "Ge", "Ge", "Ge", "Ge", "Ge", "Ti", "Ti", "Ti", "Ti", "Ge", "Ti", "Ti", "Ge", "Ti", "Ti", "Ge", "P", "P", "P", "P", "P", "P", "P", "Ti", "In", "In", "In", "In", "In", "In", "P", "P", "P", "P", "P", "P", "In", "In", "In", "In", "In", "In", "P", "P", "P", "P", "P", "P", "In", "In", "In", "In", "In", "In", "P", "P", "P", "P", "P", "P", "In", "In", "In", "In", "In", "In", "P", "P", "P", "P", "P", "P", "In", "In", "In", "In", "In", "In", "P", "P", "P", "P", "P", "P", "In", "In", "In", "In", "In", "In", "P", "P", "P", "P", "P", "P", "In", "In", "In", "In", "In", "In", "P", "P", "P", "P", "P", "P", "In", "In", "In", "In", "In", "In", "P", "P", "P", "Ti", "P", "P", "Ti", "Ge", "Ge", "P", "Ge", "Ge", "Ti", "Ti", "Ti", "Ti", "Ti", "Ti", "Ge", "Ti", "Ti", "Ge", "Ge", "Ge", "Ge", "Ge", "Ge", "Ge", "Ge", "Ge", "Ge", "Ge", "Ge", "Ge", "Ge", "Ge", "Ti", "Ti", "Ti", "Ti", "Ti", "Ti", "Ti", "Ti", "Ge", "Ge", "Ge", "Ge", "Ge", "Ge", "Ge", "Ge", "Ge", "Ge", "Ge", "Ge", "Ge", "Ge", "Ge", "Ge", "Ti", "Ti", "Ti", "Ti", "Ti", "Ti", "Ti", "Ti", "Ge", "Ge", "Ge", "Ge"], "cartesian_positions_angstrom": [[0.327, 12.483, -16.012], [4.532, 9.388, -15.892], [4.464, 3.051, -15.88], [0.271, 6.256, -15.827], [3.05, 7.288, -15.749], [7.086, 10.369, -15.651], [7.031, 4.022, -15.558], [2.871, 0.877, -15.464], [6.124, 1.272, -14.578], [6.203, 7.113, -14.55], [2.071, 3.893, -14.416], [1.961, 10.238, -14.426], [4.392, 5.233, -14.438], [0.357, 1.964, -14.401], [4.353, 11.364, -14.16], [0.16, 8.337, -13.958], [1.798, 6.254, -13.596], [7.612, 11.685, -13.528], [3.73, 8.147, -13.399], [6.07, 9.41, -13.322], [3.87, 2.06, -13.303], [7.636, 4.938, -13.253], [1.804, 0.086, -13.021], [5.585, 0.274, -12.472], [5.218, 4.194, -12.456], [8.319, 2.864, -12.094], [8.063, 10.041, -11.829], [3.848, 10.057, -11.827], [4.258, 6.17, -11.829], [0.035, 6.725, -11.801], [3.585, 12.37, -11.218], [2.211, 2.44, -10.84], [6.351, 2.208, -10.599], [2.099, 6.235, -10.291], [6.321, 6.323, -10.25], [1.716, 10.249, -10.251], [6.045, 10.351, -10.229], [2.156, 0.08, -9.091], [6.256, 0.084, -8.973], [2.081, 4.125, -8.885], [6.264, 4.163, -8.875], [2.069, 8.273, -8.741], [6.203, 8.337, -8.707], [4.182, 12.563, -7.43], [4.17, 4.176, -7.414], [4.134, 8.352, -7.265], [0.02, 12.543, -7.487], [-0.004, 4.14, -7.407], [-0.028, 8.321, -7.302], [4.171, 2.096, -5.926], [4.168, 6.228, -5.883], [4.17, 10.494, -5.911], [0.013, 2.055, -5.937], [-0.003, 6.211, -5.894], [0.015, 10.474, -5.944], [6.262, 10.436, -4.428], [6.262, 2.087, -4.428], [6.262, 6.262, -4.428], [2.087, 10.436, -4.428], [2.087, 2.087, -4.428], [2.087, 6.262, -4.428], [6.262, 0.0, -2.952], [6.262, 4.174, -2.952], [6.262, 8.349, -2.952], [2.087, 0.0, -2.952], [2.087, 4.174, -2.952], [2.087, 8.349, -2.952], [0.0, 8.349, -1.476], [0.0, 12.524, -1.476], [0.0, 4.174, -1.476], [4.174, 8.349, -1.476], [4.174, 12.524, -1.476], [4.174, 4.174, -1.476], [0.0, 10.436, 0.0], [0.0, 2.087, 0.0], [0.0, 6.262, 0.0], [4.174, 10.436, 0.0], [4.174, 2.087, 0.0], [4.174, 6.262, 0.0], [2.087, 6.262, 1.476], [2.087, 10.436, 1.476], [2.087, 2.087, 1.476], [6.262, 6.262, 1.476], [6.262, 10.436, 1.476], [6.262, 2.087, 1.476], [2.087, 8.349, 2.952], [2.087, 0.0, 2.952], [2.087, 4.174, 2.952], [6.262, 8.349, 2.952], [6.262, 0.0, 2.952], [6.262, 4.174, 2.952], [4.174, 4.174, 4.428], [4.174, 8.349, 4.428], [4.174, 12.524, 4.428], [0.0, 4.174, 4.428], [0.0, 8.349, 4.428], [0.0, 0.0, 4.428], [4.224, 6.235, 5.922], [4.16, 10.437, 5.917], [4.164, 2.108, 5.94], [0.039, 6.25, 5.896], [-0.048, 10.446, 5.861], [-0.01, 2.092, 5.942], [6.245, 2.124, 7.429], [6.326, 6.228, 7.389], [6.268, 10.463, 7.383], [2.081, 2.078, 7.424], [2.122, 6.27, 7.365], [2.014, 10.434, 7.313], [6.295, 8.323, 8.793], [2.087, 8.359, 8.806], [2.018, 12.479, 8.845], [6.072, 0.048, 8.905], [2.058, 4.206, 8.935], [6.527, 4.182, 9.015], [4.267, 4.439, 10.122], [8.214, 12.42, 10.236], [4.201, 8.933, 10.205], [0.029, 8.251, 10.274], [4.029, 11.795, 10.345], [0.226, 4.012, 10.846], [4.292, 6.71, 11.484], [7.843, 10.302, 11.603], [0.106, 6.725, 12.422], [6.212, 5.531, 12.583], [0.794, 0.649, 12.567], [4.563, 3.576, 12.591], [2.282, 2.6, 12.641], [3.047, 12.4, 12.771], [2.488, 6.116, 12.977], [2.82, 9.632, 13.003], [6.811, 2.948, 13.149], [6.463, 9.623, 13.375], [0.736, 10.789, 13.655], [0.437, 4.505, 13.734], [4.454, 7.83, 13.749], [4.731, 1.404, 13.87], [7.875, 7.66, 14.714], [8.088, 1.395, 14.728], [6.383, 11.891, 14.733], [3.788, 4.558, 14.78], [3.949, 10.831, 14.82], [2.071, 8.509, 14.956], [6.224, 5.611, 15.064], [2.185, 2.417, 15.094], [1.296, 5.689, 15.89], [1.439, 11.917, 15.901], [5.56, 2.596, 15.943], [5.515, 8.782, 15.972], [8.093, 9.791, 16.248], [3.832, 6.717, 16.278], [8.085, 3.547, 16.287], [3.958, 0.455, 16.297], [7.21, 0.277, 17.185], [2.922, 9.768, 17.201], [7.133, 6.641, 17.263], [2.995, 3.494, 17.287], [5.401, 10.892, 17.516], [1.217, 7.714, 17.56], [5.399, 4.623, 17.536], [1.226, 1.477, 17.526], [0.424, 4.578, 18.579], [4.612, 1.455, 18.591], [0.451, 10.847, 18.522], [4.608, 7.698, 18.564], [7.041, 2.519, 18.782], [2.845, 11.972, 18.785], [7.033, 8.844, 18.804], [2.834, 5.699, 18.816], [6.177, 11.916, 19.799], [2.001, 8.797, 19.792], [6.185, 5.633, 19.808], [2.008, 2.519, 19.81], [0.38, 0.386, 20.13], [4.527, 9.784, 20.11], [0.36, 6.667, 20.164], [4.565, 3.521, 20.159], [7.881, 9.771, 21.11], [3.692, 6.622, 21.125], [7.841, 3.477, 21.124], [3.699, 0.321, 21.109], [6.105, 7.749, 21.322], [1.934, 4.613, 21.378], [6.121, 1.45, 21.448], [1.934, 10.865, 21.378], [1.107, 1.403, 22.417], [5.318, 10.826, 22.344], [1.142, 7.657, 22.455], [5.304, 4.539, 22.449], [7.725, 11.941, 22.72], [3.546, 8.843, 22.703], [7.705, 5.689, 22.724], [3.58, 2.497, 22.645]]}, "structure_relaxed_in_r2scan": {"lattice_angstrom": [[8.349, 0.0, 0.0], [0.0, 12.523, 0.0], [-1.738, -3.674, 39.548]], "species": ["Ge", "Ge", "Ge", "Ge", "Ge", "Ge", "Ge", "Ge", "Ge", "Ge", "Ge", "Ge", "Ti", "Ti", "Ti", "Ti", "Ge", "Ti", "Ti", "Ge", "Ti", "Ti", "Ge", "P", "P", "P", "P", "P", "P", "P", "Ti", "In", "In", "In", "In", "In", "In", "P", "P", "P", "P", "P", "P", "In", "In", "In", "In", "In", "In", "P", "P", "P", "P", "P", "P", "In", "In", "In", "In", "In", "In", "P", "P", "P", "P", "P", "P", "In", "In", "In", "In", "In", "In", "P", "P", "P", "P", "P", "P", "In", "In", "In", "In", "In", "In", "P", "P", "P", "P", "P", "P", "In", "In", "In", "In", "In", "In", "P", "P", "P", "P", "P", "P", "In", "In", "In", "In", "In", "In", "P", "P", "P", "P", "P", "P", "In", "In", "In", "In", "In", "In", "P", "P", "P", "Ti", "P", "P", "Ti", "Ge", "Ge", "P", "Ge", "Ge", "Ti", "Ti", "Ti", "Ti", "Ti", "Ti", "Ge", "Ti", "Ti", "Ge", "Ge", "Ge", "Ge", "Ge", "Ge", "Ge", "Ge", "Ge", "Ge", "Ge", "Ge", "Ge", "Ge", "Ge", "Ti", "Ti", "Ti", "Ti", "Ti", "Ti", "Ti", "Ti", "Ge", "Ge", "Ge", "Ge", "Ge", "Ge", "Ge", "Ge", "Ge", "Ge", "Ge", "Ge", "Ge", "Ge", "Ge", "Ge", "Ti", "Ti", "Ti", "Ti", "Ti", "Ti", "Ti", "Ti", "Ge", "Ge", "Ge", "Ge"], "cartesian_positions_angstrom": [[0.339, 12.514, -16.018], [4.516, 9.428, -15.904], [4.5, 3.037, -15.862], [0.288, 6.254, -15.843], [3.087, 7.283, -15.773], [7.154, 10.364, -15.674], [7.046, 4.055, -15.578], [2.872, 0.885, -15.479], [6.143, 1.274, -14.536], [6.213, 7.096, -14.483], [2.093, 3.873, -14.413], [1.968, 10.236, -14.414], [4.396, 5.223, -14.404], [0.39, 1.937, -14.341], [4.32, 11.376, -14.132], [0.16, 8.358, -13.914], [1.778, 6.253, -13.64], [7.64, 11.678, -13.532], [3.713, 8.108, -13.399], [6.061, 9.437, -13.4], [3.865, 2.011, -13.283], [7.635, 4.92, -13.225], [1.838, 0.039, -13.008], [5.643, 0.208, -12.448], [5.235, 4.139, -12.453], [8.313, 2.877, -12.056], [8.045, 10.012, -11.841], [3.836, 10.011, -11.85], [4.283, 6.179, -11.822], [0.071, 6.741, -11.808], [3.635, 12.326, -11.235], [2.259, 2.429, -10.835], [6.374, 2.182, -10.57], [2.131, 6.254, -10.294], [6.338, 6.308, -10.268], [1.715, 10.295, -10.285], [6.021, 10.372, -10.26], [2.15, 0.105, -9.085], [6.227, 0.067, -8.951], [2.084, 4.138, -8.891], [6.261, 4.159, -8.872], [2.069, 8.306, -8.763], [6.209, 8.344, -8.734], [4.15, 12.571, -7.416], [4.171, 4.188, -7.414], [4.14, 8.359, -7.284], [0.025, 12.538, -7.498], [-0.004, 4.14, -7.406], [-0.024, 8.326, -7.312], [4.17, 2.111, -5.912], [4.166, 6.242, -5.882], [4.168, 10.492, -5.904], [0.012, 2.054, -5.931], [-0.004, 6.217, -5.891], [0.009, 10.475, -5.934], [6.262, 10.436, -4.428], [6.262, 2.087, -4.428], [6.262, 6.262, -4.428], [2.087, 10.436, -4.428], [2.087, 2.087, -4.428], [2.087, 6.262, -4.428], [6.262, 0.0, -2.952], [6.262, 4.174, -2.952], [6.262, 8.349, -2.952], [2.087, 0.0, -2.952], [2.087, 4.174, -2.952], [2.087, 8.349, -2.952], [0.0, 8.349, -1.476], [0.0, 12.524, -1.476], [0.0, 4.174, -1.476], [4.174, 8.349, -1.476], [4.174, 12.524, -1.476], [4.174, 4.174, -1.476], [0.0, 10.436, 0.0], [0.0, 2.087, 0.0], [0.0, 6.262, 0.0], [4.174, 10.436, 0.0], [4.174, 2.087, 0.0], [4.174, 6.262, 0.0], [2.087, 6.262, 1.476], [2.087, 10.436, 1.476], [2.087, 2.087, 1.476], [6.262, 6.262, 1.476], [6.262, 10.436, 1.476], [6.262, 2.087, 1.476], [2.087, 8.349, 2.952], [2.087, 0.0, 2.952], [2.087, 4.174, 2.952], [6.262, 8.349, 2.952], [6.262, 0.0, 2.952], [6.262, 4.174, 2.952], [4.174, 4.174, 4.428], [4.174, 8.349, 4.428], [4.174, 12.524, 4.428], [0.0, 4.174, 4.428], [0.0, 8.349, 4.428], [0.0, 0.0, 4.428], [4.206, 6.24, 5.912], [4.156, 10.435, 5.916], [4.175, 2.109, 5.932], [0.019, 6.251, 5.883], [-0.063, 10.445, 5.857], [-0.02, 2.093, 5.934], [6.249, 2.147, 7.452], [6.308, 6.237, 7.388], [6.261, 10.482, 7.405], [2.081, 2.064, 7.408], [2.101, 6.254, 7.356], [2.0, 10.41, 7.313], [6.28, 8.329, 8.789], [2.053, 8.332, 8.804], [2.013, 12.46, 8.822], [6.06, 0.07, 8.919], [2.068, 4.184, 8.904], [6.535, 4.222, 9.031], [4.259, 4.428, 10.14], [8.223, 12.402, 10.216], [4.17, 8.948, 10.166], [0.0, 8.25, 10.301], [4.007, 11.786, 10.356], [0.271, 4.079, 10.837], [4.266, 6.713, 11.48], [7.773, 10.311, 11.599], [0.054, 6.736, 12.453], [6.205, 5.503, 12.568], [0.775, 0.623, 12.548], [4.562, 3.554, 12.6], [2.285, 2.565, 12.69], [3.011, 12.39, 12.789], [2.532, 5.928, 12.917], [2.723, 9.557, 13.043], [6.807, 2.937, 13.214], [6.466, 9.588, 13.383], [0.674, 10.772, 13.683], [0.421, 4.502, 13.73], [4.442, 7.835, 13.777], [4.713, 1.373, 13.884], [7.843, 7.647, 14.729], [8.086, 1.356, 14.735], [6.357, 11.866, 14.764], [3.784, 4.529, 14.804], [3.928, 10.814, 14.827], [2.042, 8.491, 14.99], [6.183, 5.616, 15.056], [2.163, 2.41, 15.121], [1.298, 5.625, 15.935], [1.404, 11.915, 15.905], [5.543, 2.564, 15.98], [5.494, 8.767, 16.002], [8.067, 9.793, 16.261], [3.807, 6.716, 16.273], [8.028, 3.523, 16.293], [3.898, 0.438, 16.3], [7.183, 0.29, 17.168], [2.9, 9.783, 17.18], [7.119, 6.645, 17.243], [2.969, 3.524, 17.273], [5.386, 10.902, 17.524], [1.209, 7.719, 17.562], [5.411, 4.626, 17.546], [1.227, 1.471, 17.546], [0.448, 4.584, 18.564], [4.627, 1.447, 18.585], [0.472, 10.833, 18.527], [4.627, 7.701, 18.561], [7.072, 2.512, 18.803], [2.877, 11.933, 18.828], [7.049, 8.836, 18.821], [2.85, 5.702, 18.838], [6.226, 11.918, 19.8], [2.029, 8.786, 19.815], [6.214, 5.633, 19.828], [2.059, 2.517, 19.819], [0.389, 0.411, 20.125], [4.549, 9.807, 20.104], [0.364, 6.689, 20.142], [4.579, 3.546, 20.138], [7.921, 9.811, 21.077], [3.728, 6.656, 21.094], [7.889, 3.512, 21.08], [3.746, 0.374, 21.091], [6.144, 7.774, 21.33], [1.984, 4.639, 21.38], [6.186, 1.477, 21.433], [1.99, 10.891, 21.376], [1.176, 1.411, 22.424], [5.353, 10.855, 22.351], [1.196, 7.69, 22.44], [5.379, 4.564, 22.43], [7.802, 11.945, 22.73], [3.635, 8.837, 22.716], [7.83, 5.671, 22.726], [3.685, 2.514, 22.676]]}}, {"contact_face": "(001)", "contact_strains_percent": [-0.5, -3.1], "area_angstrom2": 104.6, "formula": "Ge54In48P52Ti33", "electron_barrier_eV": 0.28, "hole_barrier_eV": 1.06, "interface_energy_J_per_m2": 0.89, "rough_electron_barriers_at_the_semiconductors_upper_and_lower_faces_from_the_field_in_its_middle_eV": [0.2, 0.36], "k_mesh": [4, 2, 1], "largest_force_eV_per_angstrom": 0.099, "relaxation_settled": true, "thickest_mixed_layer_angstrom": 1.9, "contact_atoms": 87, "contact_atoms_over_3.6_angstrom_from_the_semiconductors": 52, "structure_from_the_learned_potential": {"lattice_angstrom": [[-8.349, 0.0, 0.0], [-4.174, -12.523, 0.0], [-4.305, -5.784, 37.462]], "species": ["Ge", "Ge", "Ti", "Ti", "Ti", "Ge", "Ti", "Ge", "Ti", "Ge", "Ge", "Ge", "Ge", "Ge", "Ge", "Ti", "Ge", "Ge", "Ti", "Ti", "Ti", "Ge", "Ge", "Ti", "Ti", "Ge", "Ge", "Ge", "Ge", "P", "P", "P", "P", "Ti", "In", "In", "In", "In", "In", "In", "P", "P", "P", "P", "P", "P", "In", "In", "In", "In", "In", "In", "P", "P", "P", "P", "P", "P", "In", "In", "In", "In", "In", "In", "P", "P", "P", "P", "P", "P", "In", "In", "In", "In", "In", "In", "P", "P", "P", "P", "P", "P", "In", "In", "In", "In", "In", "In", "P", "P", "P", "P", "P", "P", "In", "In", "In", "In", "In", "In", "P", "P", "P", "P", "P", "P", "In", "In", "In", "In", "In", "In", "P", "P", "P", "P", "P", "P", "In", "In", "In", "In", "In", "In", "P", "P", "P", "P", "Ge", "P", "Ge", "Ge", "Ge", "Ge", "Ti", "Ti", "P", "Ti", "Ti", "Ge", "Ti", "Ti", "Ge", "Ge", "Ge", "Ge", "Ti", "Ge", "Ti", "Ti", "Ge", "Ge", "Ti", "Ge", "Ti", "Ge", "Ge", "Ge", "Ge", "Ge", "Ge", "Ge", "Ti", "Ti", "Ti", "Ti", "Ti", "Ge", "Ge", "Ge", "Ge", "Ge", "Ge", "Ge", "Ge", "Ge", "Ge", "Ge", "Ge", "Ge", "Ge", "Ge", "Ti", "Ti", "Ti", "Ti", "Ti"], "cartesian_positions_angstrom": [[-0.736, -0.444, -15.384], [-9.038, -5.46, -15.345], [-10.448, -7.956, -15.304], [-6.303, -0.398, -15.334], [-6.249, -10.468, -15.324], [-7.764, -2.898, -15.308], [-2.154, -2.922, -15.281], [-11.754, -10.381, -15.308], [-6.323, -5.421, -15.254], [-4.875, -7.97, -15.259], [-7.724, -8.04, -15.255], [-3.444, -0.413, -15.24], [-3.563, -5.382, -15.187], [-4.949, -2.886, -15.17], [-9.055, -10.492, -15.164], [-4.096, -11.742, -13.339], [-6.809, -6.862, -13.134], [-9.988, -6.537, -13.132], [-8.405, -4.406, -13.091], [-6.719, -2.361, -13.075], [-4.212, -6.758, -13.004], [-5.64, -9.331, -13.005], [-2.72, -4.105, -12.976], [-4.024, -1.736, -12.976], [-8.359, -9.151, -12.916], [-1.286, -1.494, -12.917], [-7.895, -11.688, -12.894], [-11.161, -9.172, -12.853], [-5.354, -4.438, -12.798], [-6.091, -0.088, -12.792], [-8.403, -6.887, -11.456], [-4.258, -10.529, -11.27], [-8.297, -2.808, -11.21], [-7.806, -0.417, -10.951], [-9.919, -10.169, -10.404], [-5.512, -2.299, -10.372], [-5.74, -6.317, -10.34], [-6.789, -10.214, -10.34], [-2.695, -6.379, -10.328], [-2.554, -2.116, -10.323], [-6.214, 0.001, -9.028], [-6.225, -12.439, -9.022], [-2.166, -4.238, -8.906], [-6.15, -4.252, -8.853], [-6.293, -8.276, -8.76], [-10.467, -8.312, -8.733], [-8.378, -8.229, -7.307], [-8.352, -4.164, -7.516], [-4.209, -8.431, -7.319], [-4.139, -4.237, -7.289], [-4.106, 0.001, -7.409], [0.02, -0.001, -7.446], [-8.349, -6.158, -5.878], [-8.345, -2.092, -5.976], [-4.174, -6.326, -5.858], [-4.173, -2.079, -5.921], [-8.35, -10.419, -5.938], [-4.171, -10.512, -5.89], [-6.262, -10.436, -4.428], [-6.262, -6.262, -4.428], [-10.436, -10.436, -4.428], [-2.087, -6.262, -4.428], [-2.087, -2.087, -4.428], [-6.262, -2.087, -4.428], [-6.262, -8.349, -2.952], [-6.262, -4.174, -2.952], [-10.436, -8.349, -2.952], [-2.087, -4.174, -2.952], [-6.262, -12.524, -2.952], [-10.436, -12.524, -2.952], [0.0, 0.0, -1.476], [-4.174, -8.349, -1.476], [-4.174, 0.0, -1.476], [-8.349, -8.349, -1.476], [-8.349, -4.174, -1.476], [-4.174, -4.174, -1.476], [-4.174, -10.436, 0.0], [-4.174, -6.262, 0.0], [-8.349, -10.436, 0.0], [-8.349, -6.262, 0.0], [-8.349, -2.087, 0.0], [-4.174, -2.087, 0.0], [-6.262, -2.087, 1.476], [-10.436, -10.436, 1.476], [-2.087, -2.087, 1.476], [-6.262, -10.436, 1.476], [-6.262, -6.262, 1.476], [-2.087, -6.262, 1.476], [-10.436, -12.524, 2.952], [-10.436, -8.349, 2.952], [-6.262, -12.524, 2.952], [-6.262, -8.349, 2.952], [-6.262, -4.174, 2.952], [-2.087, -4.174, 2.952], [-4.174, -4.174, 4.428], [-4.174, 0.0, 4.428], [-8.349, -4.174, 4.428], [0.0, 0.0, 4.428], [-4.174, -8.349, 4.428], [-8.349, -8.349, 4.428], [-4.183, -2.084, 5.907], [-8.366, -10.457, 5.911], [-8.328, -2.066, 5.933], [-4.173, -10.445, 5.904], [-4.163, -6.261, 5.938], [-8.348, -6.258, 5.888], [-2.048, -6.288, 7.394], [-2.1, -2.06, 7.362], [-6.287, -6.236, 7.372], [-6.234, -2.037, 7.418], [-10.455, -10.492, 7.388], [-6.261, -10.46, 7.355], [-6.411, -8.354, 8.8], [-2.009, -4.15, 8.815], [-10.363, -8.406, 8.844], [-6.322, -4.139, 8.869], [-2.122, -0.0, 8.901], [-6.218, 0.001, 8.998], [-4.236, -8.392, 10.022], [-4.15, -4.162, 10.17], [-8.399, -0.192, 10.385], [-8.29, -11.813, 10.421], [-8.362, -4.092, 10.421], [-8.352, -8.731, 10.5], [-4.053, -6.348, 11.562], [-3.985, -10.44, 11.626], [-8.931, -6.35, 11.674], [-3.921, -2.193, 11.844], [-8.45, -2.086, 12.48], [-8.771, -12.123, 13.064], [-5.963, -1.68, 13.075], [-7.237, -7.302, 13.237], [-5.496, -5.384, 13.222], [-10.143, -8.618, 13.316], [-4.525, -8.234, 13.297], [-7.878, -9.896, 13.371], [-5.354, -10.741, 13.345], [-2.411, -0.747, 13.354], [-8.274, -4.742, 13.325], [-2.612, -3.571, 13.343], [-2.465, -6.153, 13.384], [-10.943, -11.117, 13.554], [-5.743, -2.502, 15.452], [-3.097, -2.355, 15.497], [-3.018, -7.542, 15.521], [-9.815, -4.945, 15.506], [-8.594, -2.454, 15.505], [-5.784, -7.537, 15.549], [-8.554, -12.434, 15.572], [-8.568, -7.486, 15.559], [-9.881, -9.961, 15.604], [-7.19, -0.064, 15.606], [-4.242, -4.916, 15.576], [-7.008, -4.892, 15.576], [-4.317, -9.986, 15.641], [-5.743, -12.481, 15.657], [-7.142, -10.029, 15.762], [-7.829, -3.705, 17.732], [-3.636, -6.224, 17.734], [-7.881, -8.71, 17.817], [-11.996, -11.263, 17.796], [-3.662, -1.158, 17.802], [-2.262, -3.687, 17.702], [-6.418, -6.223, 17.75], [-10.62, -8.711, 17.796], [-6.425, -11.25, 17.867], [-6.413, -1.214, 17.793], [-5.014, -3.692, 17.774], [-9.192, -6.192, 17.728], [-5.03, -8.716, 17.786], [-9.218, -11.225, 17.831], [-0.864, -1.248, 17.776], [-2.924, -4.942, 19.925], [-7.132, -7.451, 19.971], [-11.299, -9.955, 20.016], [-7.127, -12.474, 20.034], [-7.102, -2.487, 19.973], [-5.719, -4.951, 19.927], [-9.9, -7.459, 19.996], [-5.786, -9.948, 19.988], [-9.928, -12.487, 20.031], [-1.534, -2.504, 19.982], [-8.502, -4.964, 19.965], [-4.334, -7.464, 19.925], [-8.548, -9.95, 20.044], [-4.338, -12.519, 19.974], [-4.327, -2.443, 19.974]]}, "structure_relaxed_in_r2scan": {"lattice_angstrom": [[-8.349, 0.0, 0.0], [-4.174, -12.523, 0.0], [-4.3, -5.778, 37.483]], "species": ["Ge", "Ge", "Ti", "Ti", "Ti", "Ge", "Ti", "Ge", "Ti", "Ge", "Ge", "Ge", "Ge", "Ge", "Ge", "Ti", "Ge", "Ge", "Ti", "Ti", "Ti", "Ge", "Ge", "Ti", "Ti", "Ge", "Ge", "Ge", "Ge", "P", "P", "P", "P", "Ti", "In", "In", "In", "In", "In", "In", "P", "P", "P", "P", "P", "P", "In", "In", "In", "In", "In", "In", "P", "P", "P", "P", "P", "P", "In", "In", "In", "In", "In", "In", "P", "P", "P", "P", "P", "P", "In", "In", "In", "In", "In", "In", "P", "P", "P", "P", "P", "P", "In", "In", "In", "In", "In", "In", "P", "P", "P", "P", "P", "P", "In", "In", "In", "In", "In", "In", "P", "P", "P", "P", "P", "P", "In", "In", "In", "In", "In", "In", "P", "P", "P", "P", "P", "P", "In", "In", "In", "In", "In", "In", "P", "P", "P", "P", "Ge", "P", "Ge", "Ge", "Ge", "Ge", "Ti", "Ti", "P", "Ti", "Ti", "Ge", "Ti", "Ti", "Ge", "Ge", "Ge", "Ge", "Ti", "Ge", "Ti", "Ti", "Ge", "Ge", "Ti", "Ge", "Ti", "Ge", "Ge", "Ge", "Ge", "Ge", "Ge", "Ge", "Ti", "Ti", "Ti", "Ti", "Ti", "Ge", "Ge", "Ge", "Ge", "Ge", "Ge", "Ge", "Ge", "Ge", "Ge", "Ge", "Ge", "Ge", "Ge", "Ge", "Ti", "Ti", "Ti", "Ti", "Ti"], "cartesian_positions_angstrom": [[-0.751, -0.416, -15.378], [-9.037, -5.483, -15.326], [-10.438, -7.954, -15.274], [-6.299, -0.402, -15.318], [-6.236, -10.457, -15.335], [-7.77, -2.897, -15.288], [-2.159, -2.912, -15.27], [-11.75, -10.398, -15.324], [-6.313, -5.396, -15.248], [-4.882, -7.983, -15.24], [-7.706, -7.983, -15.241], [-3.479, -0.384, -15.258], [-3.537, -5.386, -15.177], [-4.956, -2.896, -15.146], [-9.046, -10.462, -15.197], [-4.067, -11.737, -13.333], [-6.785, -6.848, -13.116], [-10.007, -6.556, -13.09], [-8.395, -4.44, -13.061], [-6.751, -2.341, -13.064], [-4.207, -6.751, -12.995], [-5.668, -9.355, -12.997], [-2.716, -4.078, -12.949], [-4.022, -1.713, -12.992], [-8.371, -9.124, -12.923], [-1.277, -1.43, -12.928], [-7.905, -11.659, -12.904], [-11.177, -9.129, -12.824], [-5.374, -4.418, -12.771], [-6.088, -0.083, -12.754], [-8.388, -6.792, -11.452], [-4.276, -10.544, -11.263], [-8.307, -2.835, -11.203], [-7.916, -0.438, -10.875], [-9.909, -10.166, -10.435], [-5.527, -2.275, -10.39], [-5.715, -6.31, -10.359], [-6.813, -10.184, -10.374], [-2.684, -6.412, -10.319], [-2.583, -2.152, -10.367], [-6.204, 0.005, -9.03], [-6.206, -12.449, -9.07], [-2.168, -4.254, -8.898], [-6.157, -4.247, -8.854], [-6.284, -8.273, -8.762], [-10.467, -8.343, -8.713], [-8.367, -8.235, -7.315], [-8.357, -4.17, -7.515], [-4.21, -8.44, -7.321], [-4.146, -4.243, -7.299], [-4.088, -0.007, -7.432], [0.024, -0.007, -7.46], [-8.35, -6.165, -5.874], [-8.349, -2.097, -5.966], [-4.176, -6.327, -5.853], [-4.172, -2.082, -5.917], [-8.343, -10.428, -5.936], [-4.174, -10.515, -5.884], [-6.262, -10.436, -4.428], [-6.262, -6.262, -4.428], [-10.436, -10.436, -4.428], [-2.087, -6.262, -4.428], [-2.087, -2.087, -4.428], [-6.262, -2.087, -4.428], [-6.262, -8.349, -2.952], [-6.262, -4.174, -2.952], [-10.436, -8.349, -2.952], [-2.087, -4.174, -2.952], [-6.262, -12.524, -2.952], [-10.436, -12.524, -2.952], [0.0, 0.0, -1.476], [-4.174, -8.349, -1.476], [-4.174, 0.0, -1.476], [-8.349, -8.349, -1.476], [-8.349, -4.174, -1.476], [-4.174, -4.174, -1.476], [-4.174, -10.436, 0.0], [-4.174, -6.262, 0.0], [-8.349, -10.436, 0.0], [-8.349, -6.262, 0.0], [-8.349, -2.087, 0.0], [-4.174, -2.087, 0.0], [-6.262, -2.087, 1.476], [-10.436, -10.436, 1.476], [-2.087, -2.087, 1.476], [-6.262, -10.436, 1.476], [-6.262, -6.262, 1.476], [-2.087, -6.262, 1.476], [-10.436, -12.524, 2.952], [-10.436, -8.349, 2.952], [-6.262, -12.524, 2.952], [-6.262, -8.349, 2.952], [-6.262, -4.174, 2.952], [-2.087, -4.174, 2.952], [-4.174, -4.174, 4.428], [-4.174, 0.0, 4.428], [-8.349, -4.174, 4.428], [0.0, 0.0, 4.428], [-4.174, -8.349, 4.428], [-8.349, -8.349, 4.428], [-4.184, -2.084, 5.9], [-8.364, -10.454, 5.906], [-8.334, -2.066, 5.935], [-4.178, -10.442, 5.9], [-4.169, -6.259, 5.933], [-8.353, -6.258, 5.889], [-2.056, -6.287, 7.401], [-2.111, -2.052, 7.375], [-6.289, -6.238, 7.379], [-6.23, -2.034, 7.424], [-10.46, -10.495, 7.391], [-6.261, -10.458, 7.367], [-6.432, -8.35, 8.809], [-2.033, -4.149, 8.823], [-10.376, -8.407, 8.845], [-6.327, -4.14, 8.873], [-2.122, 0.008, 8.91], [-6.195, 0.008, 9.003], [-4.258, -8.403, 10.026], [-4.169, -4.184, 10.194], [-8.379, -0.231, 10.373], [-8.282, -11.769, 10.438], [-8.377, -4.06, 10.432], [-8.379, -8.727, 10.535], [-4.023, -6.372, 11.57], [-4.035, -10.469, 11.626], [-8.931, -6.327, 11.652], [-3.868, -2.238, 11.855], [-8.444, -2.077, 12.479], [-8.817, -12.147, 13.061], [-5.943, -1.712, 13.044], [-7.216, -7.339, 13.197], [-5.484, -5.405, 13.225], [-10.146, -8.648, 13.248], [-4.509, -8.281, 13.268], [-7.895, -9.933, 13.362], [-5.408, -10.758, 13.352], [-2.451, -0.727, 13.388], [-8.275, -4.729, 13.318], [-2.552, -3.612, 13.328], [-2.435, -6.19, 13.39], [-10.976, -11.118, 13.548], [-5.734, -2.486, 15.445], [-3.086, -2.379, 15.476], [-3.02, -7.544, 15.507], [-9.824, -4.974, 15.499], [-8.633, -2.456, 15.437], [-5.795, -7.504, 15.522], [-8.512, -12.411, 15.572], [-8.577, -7.5, 15.504], [-9.884, -9.958, 15.566], [-7.154, -0.052, 15.589], [-4.236, -4.907, 15.557], [-7.038, -4.888, 15.563], [-4.322, -9.962, 15.608], [-5.732, -12.477, 15.638], [-7.137, -10.034, 15.745], [-7.826, -3.688, 17.712], [-3.624, -6.227, 17.737], [-7.849, -8.706, 17.81], [-11.955, -11.244, 17.78], [-3.634, -1.178, 17.806], [-2.243, -3.686, 17.684], [-6.418, -6.223, 17.741], [-10.621, -8.701, 17.771], [-6.405, -11.252, 17.863], [-6.408, -1.203, 17.782], [-5.015, -3.707, 17.768], [-9.19, -6.189, 17.724], [-5.044, -8.693, 17.781], [-9.195, -11.203, 17.843], [-0.859, -1.23, 17.763], [-2.933, -4.926, 19.926], [-7.148, -7.448, 19.99], [-11.305, -9.932, 20.021], [-7.119, -12.487, 20.052], [-7.104, -2.452, 19.994], [-5.724, -4.953, 19.934], [-9.922, -7.476, 20.013], [-5.743, -9.956, 20.014], [-9.905, -12.476, 20.052], [-1.519, -2.498, 19.993], [-8.5, -4.946, 19.966], [-4.342, -7.464, 19.958], [-8.524, -9.935, 20.069], [-4.325, -12.492, 19.976], [-4.341, -2.446, 19.994]]}}, {"contact_face": "(010)", "contact_strains_percent": [-0.7, -4.4], "area_angstrom2": 104.6, "formula": "Ge59In48P54Ti37", "electron_barrier_eV": 0.35, "hole_barrier_eV": 0.98, "interface_energy_J_per_m2": 0.82, "rough_electron_barriers_at_the_semiconductors_upper_and_lower_faces_from_the_field_in_its_middle_eV": [0.15, 0.56], "k_mesh": [4, 2, 1], "largest_force_eV_per_angstrom": 0.057, "relaxation_settled": true, "thickest_mixed_layer_angstrom": 1.3, "contact_atoms": 96, "contact_atoms_over_3.6_angstrom_from_the_semiconductors": 58, "structure_from_the_learned_potential": {"lattice_angstrom": [[-8.349, 0.0, 0.0], [-4.174, -12.523, 0.0], [-0.113, -3.553, 39.146]], "species": ["Ge", "Ge", "Ge", "Ge", "Ge", "Ti", "Ti", "Ti", "Ti", "Ti", "Ge", "Ge", "Ge", "Ge", "Ge", "Ge", "Ge", "Ge", "Ge", "Ti", "Ti", "Ti", "Ti", "P", "Ti", "Ti", "P", "P", "P", "P", "P", "In", "In", "In", "In", "In", "In", "P", "P", "P", "P", "P", "P", "In", "In", "In", "In", "In", "In", "P", "P", "P", "P", "P", "P", "In", "In", "In", "In", "In", "In", "P", "P", "P", "P", "P", "P", "In", "In", "In", "In", "In", "In", "P", "P", "P", "P", "P", "P", "In", "In", "In", "In", "In", "In", "P", "P", "P", "P", "P", "P", "In", "In", "In", "In", "In", "In", "P", "P", "P", "P", "P", "P", "In", "In", "In", "In", "In", "In", "P", "P", "P", "P", "P", "P", "In", "In", "In", "In", "In", "Ti", "In", "P", "P", "P", "P", "P", "P", "Ge", "Ge", "Ti", "Ti", "Ti", "Ti", "Ti", "Ge", "Ge", "Ge", "Ge", "Ge", "Ge", "Ge", "Ge", "Ti", "Ti", "Ti", "Ti", "Ti", "Ge", "Ge", "Ge", "Ge", "Ge", "Ge", "Ge", "Ge", "Ge", "Ge", "Ti", "Ti", "Ti", "Ti", "Ti", "Ge", "Ge", "Ge", "Ge", "Ge", "Ge", "Ge", "Ge", "Ge", "Ge", "Ti", "Ti", "Ti", "Ti", "Ti", "Ge", "Ge", "Ge", "Ge", "Ge", "Ge", "Ge", "Ge", "Ge", "Ge", "Ti", "Ti", "Ti", "Ti", "Ti", "Ge", "Ge", "Ge", "Ge", "Ge"], "cartesian_positions_angstrom": [[-4.254, -2.005, -16.095], [-8.439, -9.402, -15.954], [-4.261, -11.988, -15.898], [-4.198, -7.013, -15.93], [-8.409, -4.386, -15.792], [-8.439, -11.967, -15.505], [-4.202, -4.505, -15.371], [-4.307, -9.53, -15.188], [-8.461, -6.943, -15.125], [-8.437, -1.891, -14.996], [-6.304, -5.82, -14.684], [-10.643, -8.157, -14.392], [-2.199, -3.247, -14.336], [-6.281, -0.661, -14.327], [-6.496, -10.686, -14.259], [-2.32, -0.735, -13.904], [-10.516, -10.701, -13.846], [-6.299, -8.176, -13.653], [-2.101, -5.647, -13.521], [-4.589, -2.346, -13.469], [-8.133, -4.368, -13.103], [-8.556, -9.038, -13.086], [-4.312, -12.026, -13.073], [-5.407, -4.594, -13.002], [-4.237, -6.977, -12.963], [-8.462, -12.044, -12.731], [-8.374, -6.656, -12.311], [-8.343, -1.966, -12.118], [-4.194, -9.811, -11.911], [-4.143, -1.506, -11.342], [-8.297, -10.298, -11.142], [-5.92, -6.448, -10.611], [-2.558, -6.373, -10.59], [-6.407, -2.093, -10.323], [-1.894, -2.105, -10.315], [-10.653, -10.355, -10.15], [-5.997, -10.377, -10.1], [-6.287, -4.307, -9.043], [-2.084, -4.297, -9.024], [-6.36, -0.009, -8.794], [-10.472, -8.223, -8.792], [-1.949, -0.031, -8.77], [-6.234, -8.252, -8.749], [-8.362, -8.345, -7.365], [-8.349, -4.274, -7.491], [-4.167, -8.266, -7.287], [-4.19, -4.153, -7.509], [-4.164, -0.006, -7.451], [0.023, -0.028, -7.213], [-8.35, -6.266, -5.892], [-8.346, -2.202, -5.909], [-4.174, -6.162, -5.885], [-4.175, -2.095, -5.952], [-8.35, -10.459, -5.921], [-4.17, -10.399, -5.86], [-6.262, -10.436, -4.428], [-6.262, -6.262, -4.428], [-10.436, -10.436, -4.428], [-2.087, -6.262, -4.428], [-2.087, -2.087, -4.428], [-6.262, -2.087, -4.428], [-6.262, -8.349, -2.952], [-6.262, -4.174, -2.952], [-10.436, -8.349, -2.952], [-2.087, -4.174, -2.952], [-6.262, -12.524, -2.952], [-10.436, -12.524, -2.952], [0.0, 0.0, -1.476], [-4.174, -8.349, -1.476], [-4.174, 0.0, -1.476], [-8.349, -8.349, -1.476], [-8.349, -4.174, -1.476], [-4.174, -4.174, -1.476], [-4.174, -10.436, 0.0], [-4.174, -6.262, 0.0], [-8.349, -10.436, 0.0], [-8.349, -6.262, 0.0], [-8.349, -2.087, 0.0], [-4.174, -2.087, 0.0], [-6.262, -2.087, 1.476], [-10.436, -10.436, 1.476], [-2.087, -2.087, 1.476], [-6.262, -10.436, 1.476], [-6.262, -6.262, 1.476], [-2.087, -6.262, 1.476], [-10.436, -12.524, 2.952], [-10.436, -8.349, 2.952], [-6.262, -12.524, 2.952], [-6.262, -8.349, 2.952], [-6.262, -4.174, 2.952], [-2.087, -4.174, 2.952], [-4.174, -4.174, 4.428], [-4.174, 0.0, 4.428], [-8.349, -4.174, 4.428], [0.0, 0.0, 4.428], [-4.174, -8.349, 4.428], [-8.349, -8.349, 4.428], [-4.195, -2.096, 5.886], [-8.3, -10.435, 5.843], [-8.378, -2.08, 5.931], [-4.1, -10.433, 5.97], [-4.215, -6.271, 5.952], [-8.371, -6.26, 5.914], [-2.101, -6.319, 7.398], [-2.144, -2.054, 7.384], [-6.321, -6.276, 7.436], [-6.263, -2.139, 7.357], [-10.28, -10.436, 7.402], [-6.27, -10.333, 7.341], [-6.473, -12.409, 8.799], [-2.216, -4.173, 8.82], [-5.938, -0.083, 8.856], [-10.22, -8.392, 8.922], [-6.421, -4.16, 8.922], [-6.363, -8.344, 8.946], [-12.397, -12.44, 9.717], [-4.105, -8.624, 10.108], [-4.284, -4.382, 10.292], [-8.579, -3.984, 10.381], [-8.317, -8.204, 10.775], [-6.347, -11.986, 11.208], [-4.782, -0.602, 11.243], [-0.73, -1.688, 11.44], [-3.882, -6.554, 11.491], [-4.336, -10.623, 11.708], [-8.408, -10.534, 12.231], [-8.419, -5.73, 12.328], [-4.65, -3.021, 12.53], [-7.149, -1.545, 12.924], [-5.693, -6.935, 13.012], [-2.567, -1.793, 13.045], [-6.387, -9.483, 13.112], [-10.62, -11.53, 13.111], [-10.53, -6.669, 13.193], [-6.535, -4.334, 13.212], [-2.294, -4.229, 13.629], [-10.61, -9.105, 13.789], [-6.423, -11.935, 13.887], [-8.341, -7.981, 14.393], [-4.565, -0.501, 14.459], [-4.326, -10.519, 14.516], [-8.566, -2.938, 14.491], [-4.36, -5.547, 14.592], [-8.514, -10.502, 15.018], [-8.548, -5.481, 15.053], [-4.384, -3.02, 15.133], [-0.191, -0.487, 15.298], [-4.314, -8.039, 15.291], [-6.484, -4.244, 15.9], [-2.34, -1.727, 15.936], [-6.455, -9.266, 15.944], [-10.589, -11.754, 15.962], [-10.544, -6.765, 15.981], [-2.272, -4.241, 16.552], [-6.443, -1.748, 16.576], [-6.464, -11.762, 16.656], [-10.574, -9.264, 16.599], [-6.457, -6.754, 16.557], [-8.545, -2.984, 17.4], [-4.377, -0.491, 17.429], [-4.349, -10.515, 17.429], [-8.508, -8.0, 17.444], [-4.358, -5.515, 17.387], [-8.535, -5.49, 18.078], [-4.36, -3.008, 18.058], [-0.191, -0.494, 18.108], [-8.532, -10.504, 18.114], [-4.341, -8.015, 18.078], [-2.266, -6.751, 18.861], [-6.446, -4.25, 18.836], [-2.283, -1.738, 18.867], [-10.625, -11.76, 18.847], [-6.429, -9.261, 18.852], [-10.611, -9.252, 19.557], [-6.444, -6.761, 19.498], [-2.275, -4.241, 19.519], [-6.449, -1.747, 19.507], [-6.442, -11.761, 19.552], [-8.524, -7.999, 20.342], [-4.362, -5.509, 20.277], [-8.532, -2.997, 20.318], [-4.376, -0.478, 20.317], [-4.343, -10.519, 20.334], [-8.527, -5.496, 20.999], [-4.361, -2.992, 20.929], [-0.199, -0.507, 21.011], [-8.524, -10.493, 21.018], [-4.351, -8.014, 20.97], [-6.448, -4.231, 21.81], [-2.289, -1.752, 21.836], [-10.627, -11.746, 21.772], [-6.429, -9.247, 21.758], [-2.255, -6.782, 21.778], [-6.494, -6.744, 22.466], [-2.237, -4.288, 22.492], [-6.489, -1.71, 22.501], [-6.442, -11.764, 22.484], [-10.566, -9.266, 22.552]]}, "structure_relaxed_in_r2scan": {"lattice_angstrom": [[-8.349, 0.0, 0.0], [-4.174, -12.523, 0.0], [-0.128, -3.558, 39.154]], "species": ["Ge", "Ge", "Ge", "Ge", "Ge", "Ti", "Ti", "Ti", "Ti", "Ti", "Ge", "Ge", "Ge", "Ge", "Ge", "Ge", "Ge", "Ge", "Ge", "Ti", "Ti", "Ti", "Ti", "P", "Ti", "Ti", "P", "P", "P", "P", "P", "In", "In", "In", "In", "In", "In", "P", "P", "P", "P", "P", "P", "In", "In", "In", "In", "In", "In", "P", "P", "P", "P", "P", "P", "In", "In", "In", "In", "In", "In", "P", "P", "P", "P", "P", "P", "In", "In", "In", "In", "In", "In", "P", "P", "P", "P", "P", "P", "In", "In", "In", "In", "In", "In", "P", "P", "P", "P", "P", "P", "In", "In", "In", "In", "In", "In", "P", "P", "P", "P", "P", "P", "In", "In", "In", "In", "In", "In", "P", "P", "P", "P", "P", "P", "In", "In", "In", "In", "In", "Ti", "In", "P", "P", "P", "P", "P", "P", "Ge", "Ge", "Ti", "Ti", "Ti", "Ti", "Ti", "Ge", "Ge", "Ge", "Ge", "Ge", "Ge", "Ge", "Ge", "Ti", "Ti", "Ti", "Ti", "Ti", "Ge", "Ge", "Ge", "Ge", "Ge", "Ge", "Ge", "Ge", "Ge", "Ge", "Ti", "Ti", "Ti", "Ti", "Ti", "Ge", "Ge", "Ge", "Ge", "Ge", "Ge", "Ge", "Ge", "Ge", "Ge", "Ti", "Ti", "Ti", "Ti", "Ti", "Ge", "Ge", "Ge", "Ge", "Ge", "Ge", "Ge", "Ge", "Ge", "Ge", "Ti", "Ti", "Ti", "Ti", "Ti", "Ge", "Ge", "Ge", "Ge", "Ge"], "cartesian_positions_angstrom": [[-4.247, -1.978, -16.066], [-8.397, -9.394, -15.935], [-4.246, -11.966, -15.918], [-4.173, -6.994, -15.921], [-8.382, -4.379, -15.838], [-8.412, -11.96, -15.497], [-4.192, -4.478, -15.368], [-4.268, -9.533, -15.085], [-8.422, -6.919, -15.08], [-8.428, -1.88, -15.03], [-6.263, -5.791, -14.665], [-10.586, -8.159, -14.45], [-2.165, -3.251, -14.395], [-6.244, -0.706, -14.331], [-6.491, -10.709, -14.237], [-2.308, -0.752, -13.822], [-10.407, -10.74, -13.837], [-6.259, -8.175, -13.721], [-2.075, -5.636, -13.431], [-4.51, -2.352, -13.444], [-8.099, -4.313, -13.167], [-8.51, -9.027, -13.121], [-4.265, -12.011, -13.097], [-5.366, -4.571, -12.977], [-4.219, -6.986, -12.968], [-8.44, -12.055, -12.629], [-8.345, -6.582, -12.318], [-8.323, -1.934, -12.112], [-4.185, -9.798, -11.936], [-4.185, -1.518, -11.264], [-8.332, -10.233, -11.118], [-5.912, -6.463, -10.641], [-2.601, -6.386, -10.575], [-6.448, -2.096, -10.296], [-1.896, -2.123, -10.339], [-10.687, -10.377, -10.149], [-6.002, -10.399, -10.141], [-6.301, -4.326, -9.043], [-2.098, -4.303, -9.019], [-6.388, -0.007, -8.772], [-10.489, -8.24, -8.791], [-1.954, -0.042, -8.792], [-6.23, -8.271, -8.77], [-8.361, -8.35, -7.384], [-8.358, -4.283, -7.494], [-4.179, -8.269, -7.286], [-4.206, -4.149, -7.513], [-4.167, -0.0, -7.461], [-0.001, -0.024, -7.199], [-8.352, -6.275, -5.894], [-8.35, -2.204, -5.906], [-4.178, -6.162, -5.884], [-4.178, -2.091, -5.955], [-8.351, -10.458, -5.923], [-4.175, -10.394, -5.853], [-6.262, -10.436, -4.428], [-6.262, -6.262, -4.428], [-10.436, -10.436, -4.428], [-2.087, -6.262, -4.428], [-2.087, -2.087, -4.428], [-6.262, -2.087, -4.428], [-6.262, -8.349, -2.952], [-6.262, -4.174, -2.952], [-10.436, -8.349, -2.952], [-2.087, -4.174, -2.952], [-6.262, -12.524, -2.952], [-10.436, -12.524, -2.952], [0.0, 0.0, -1.476], [-4.174, -8.349, -1.476], [-4.174, 0.0, -1.476], [-8.349, -8.349, -1.476], [-8.349, -4.174, -1.476], [-4.174, -4.174, -1.476], [-4.174, -10.436, 0.0], [-4.174, -6.262, 0.0], [-8.349, -10.436, 0.0], [-8.349, -6.262, 0.0], [-8.349, -2.087, 0.0], [-4.174, -2.087, 0.0], [-6.262, -2.087, 1.476], [-10.436, -10.436, 1.476], [-2.087, -2.087, 1.476], [-6.262, -10.436, 1.476], [-6.262, -6.262, 1.476], [-2.087, -6.262, 1.476], [-10.436, -12.524, 2.952], [-10.436, -8.349, 2.952], [-6.262, -12.524, 2.952], [-6.262, -8.349, 2.952], [-6.262, -4.174, 2.952], [-2.087, -4.174, 2.952], [-4.174, -4.174, 4.428], [-4.174, 0.0, 4.428], [-8.349, -4.174, 4.428], [0.0, 0.0, 4.428], [-4.174, -8.349, 4.428], [-8.349, -8.349, 4.428], [-4.191, -2.095, 5.877], [-8.309, -10.435, 5.844], [-8.377, -2.08, 5.923], [-4.112, -10.434, 5.979], [-4.215, -6.276, 5.942], [-8.377, -6.264, 5.909], [-2.107, -6.338, 7.403], [-2.14, -2.067, 7.378], [-6.322, -6.289, 7.43], [-6.261, -2.142, 7.352], [-10.283, -10.431, 7.415], [-6.289, -10.337, 7.363], [-6.498, -12.44, 8.804], [-2.216, -4.185, 8.809], [-5.934, -0.093, 8.86], [-10.219, -8.397, 8.948], [-6.403, -4.17, 8.896], [-6.404, -8.341, 8.96], [-12.399, -12.435, 9.706], [-4.132, -8.61, 10.09], [-4.276, -4.39, 10.297], [-8.556, -3.971, 10.337], [-8.336, -8.202, 10.876], [-6.331, -12.012, 11.22], [-4.828, -0.58, 11.272], [-0.743, -1.704, 11.422], [-3.898, -6.556, 11.511], [-4.326, -10.624, 11.701], [-8.417, -10.583, 12.288], [-8.382, -5.646, 12.32], [-4.671, -2.989, 12.473], [-7.236, -1.452, 12.921], [-5.707, -6.97, 13.05], [-2.568, -1.793, 13.048], [-6.41, -9.49, 13.128], [-10.62, -11.503, 13.155], [-10.478, -6.649, 13.136], [-6.507, -4.346, 13.235], [-2.261, -4.228, 13.642], [-10.62, -9.088, 13.791], [-6.423, -11.934, 13.892], [-8.349, -7.97, 14.42], [-4.543, -0.5, 14.512], [-4.348, -10.505, 14.537], [-8.556, -2.929, 14.473], [-4.338, -5.553, 14.583], [-8.514, -10.49, 15.018], [-8.524, -5.469, 15.048], [-4.369, -3.026, 15.086], [-0.169, -0.464, 15.286], [-4.323, -8.035, 15.283], [-6.465, -4.23, 15.91], [-2.326, -1.722, 15.932], [-6.464, -9.243, 15.963], [-10.583, -11.735, 15.986], [-10.538, -6.756, 15.954], [-2.248, -4.243, 16.562], [-6.425, -1.718, 16.561], [-6.457, -11.746, 16.682], [-10.579, -9.253, 16.61], [-6.453, -6.748, 16.572], [-8.522, -2.974, 17.387], [-4.358, -0.483, 17.462], [-4.342, -10.512, 17.422], [-8.512, -7.995, 17.458], [-4.345, -5.515, 17.382], [-8.518, -5.483, 18.084], [-4.348, -3.006, 18.035], [-0.18, -0.489, 18.12], [-8.531, -10.498, 18.13], [-4.337, -8.009, 18.093], [-2.255, -6.751, 18.867], [-6.426, -4.242, 18.85], [-2.277, -1.735, 18.868], [-10.623, -11.749, 18.886], [-6.423, -9.261, 18.876], [-10.611, -9.245, 19.581], [-6.437, -6.754, 19.501], [-2.265, -4.237, 19.512], [-6.436, -1.745, 19.504], [-6.433, -11.766, 19.566], [-8.51, -8.001, 20.321], [-4.35, -5.499, 20.279], [-8.528, -2.989, 20.315], [-4.366, -0.486, 20.324], [-4.345, -10.507, 20.338], [-8.519, -5.492, 20.974], [-4.355, -2.992, 20.93], [-0.187, -0.5, 21.021], [-8.509, -10.5, 21.022], [-4.344, -8.001, 20.98], [-6.44, -4.226, 21.804], [-2.286, -1.752, 21.815], [-10.623, -11.746, 21.782], [-6.42, -9.236, 21.776], [-2.245, -6.774, 21.792], [-6.48, -6.734, 22.474], [-2.245, -4.273, 22.509], [-6.459, -1.708, 22.51], [-6.42, -11.767, 22.473], [-10.566, -9.258, 22.484]]}}, {"contact_face": "(010)", "contact_strains_percent": [-0.5, -4.5], "area_angstrom2": 104.6, "formula": "Ge59In48P55Ti35", "electron_barrier_eV": 0.38, "hole_barrier_eV": 0.96, "interface_energy_J_per_m2": 0.92, "rough_electron_barriers_at_the_semiconductors_upper_and_lower_faces_from_the_field_in_its_middle_eV": [0.5, 0.26], "k_mesh": [4, 2, 1], "largest_force_eV_per_angstrom": 0.209, "relaxation_settled": true, "thickest_mixed_layer_angstrom": 2.2, "contact_atoms": 94, "contact_atoms_over_3.6_angstrom_from_the_semiconductors": 52, "structure_from_the_learned_potential": {"lattice_angstrom": [[-8.349, 0.0, 0.0], [-4.174, -12.523, 0.0], [-2.433, -3.501, 39.073]], "species": ["Ge", "Ge", "Ge", "Ge", "Ge", "Ti", "Ti", "Ti", "Ti", "Ti", "Ge", "Ge", "Ge", "Ge", "Ge", "Ge", "Ge", "Ge", "Ti", "Ti", "Ge", "Ti", "Ti", "Ti", "P", "P", "P", "P", "P", "P", "Ge", "In", "In", "In", "In", "In", "In", "P", "P", "P", "P", "P", "P", "In", "In", "In", "In", "In", "In", "P", "P", "P", "P", "P", "P", "In", "In", "In", "In", "In", "In", "P", "P", "P", "P", "P", "P", "In", "In", "In", "In", "In", "In", "P", "P", "P", "P", "P", "P", "In", "In", "In", "In", "In", "In", "P", "P", "P", "P", "P", "P", "In", "In", "In", "In", "In", "In", "P", "P", "P", "P", "P", "P", "In", "In", "In", "In", "In", "In", "P", "P", "P", "P", "P", "P", "In", "In", "In", "In", "In", "In", "P", "Ge", "Ge", "P", "P", "P", "P", "P", "Ti", "Ti", "Ge", "Ti", "Ti", "Ti", "P", "Ge", "Ge", "Ge", "Ge", "Ge", "Ge", "Ti", "Ti", "Ti", "Ti", "Ti", "Ge", "Ge", "Ge", "Ge", "Ge", "Ge", "Ge", "Ge", "Ge", "Ge", "Ti", "Ti", "Ti", "Ti", "Ti", "Ge", "Ge", "Ge", "Ge", "Ge", "Ge", "Ge", "Ge", "Ge", "Ge", "Ti", "Ti", "Ti", "Ti", "Ti", "Ge", "Ge", "Ge", "Ge", "Ge", "Ge", "Ge", "Ge", "Ge", "Ge", "Ti", "Ti", "Ti", "Ti", "Ti", "Ge", "Ge", "Ge", "Ge", "Ge"], "cartesian_positions_angstrom": [[-6.294, -12.496, -15.936], [-10.537, -10.063, -15.886], [-6.224, -2.406, -15.886], [-2.112, -5.027, -15.855], [-6.308, -7.442, -15.848], [-8.387, -8.795, -15.309], [-8.379, -3.671, -15.308], [-4.21, -6.237, -15.053], [-4.244, -11.298, -15.064], [-4.16, -1.175, -15.054], [-10.576, -7.655, -14.553], [-6.198, -4.817, -14.555], [-6.219, -9.832, -14.4], [-2.195, -2.643, -14.392], [-10.454, -12.494, -14.337], [-8.432, -1.334, -14.034], [-8.326, -11.115, -13.982], [-4.148, -3.853, -13.222], [-1.901, -5.29, -13.206], [-6.538, -7.17, -13.196], [-4.286, -8.625, -13.198], [-6.279, -12.486, -13.185], [-10.482, -10.04, -13.094], [-6.294, -2.42, -13.072], [-8.974, -7.928, -12.888], [-7.797, -4.544, -12.885], [-4.216, -6.252, -12.382], [-4.203, -11.336, -12.165], [-4.157, -1.152, -12.147], [-8.32, -1.089, -11.694], [-8.43, -11.319, -11.561], [-10.293, -6.294, -10.574], [-6.458, -6.245, -10.535], [-2.203, -1.963, -10.391], [-6.157, -10.531, -10.349], [-6.201, -2.08, -10.248], [-10.599, -10.464, -10.208], [-2.139, -4.144, -9.017], [-6.176, -8.367, -8.975], [-10.436, -8.268, -8.907], [-6.28, -4.259, -8.893], [-6.283, -0.019, -8.73], [-2.065, -0.007, -8.748], [-8.29, -8.356, -7.458], [-8.41, -4.181, -7.446], [-4.167, -8.333, -7.388], [-4.17, -4.169, -7.418], [-4.165, 0.031, -7.318], [-0.009, -0.047, -7.276], [-8.352, -6.271, -5.958], [-8.352, -2.158, -5.886], [-4.17, -6.247, -5.924], [-4.176, -2.099, -5.911], [-8.346, -10.389, -5.904], [-4.169, -10.422, -5.903], [-6.262, -10.436, -4.428], [-6.262, -6.262, -4.428], [-10.436, -10.436, -4.428], [-2.087, -6.262, -4.428], [-2.087, -2.087, -4.428], [-6.262, -2.087, -4.428], [-6.262, -8.349, -2.952], [-6.262, -4.174, -2.952], [-10.436, -8.349, -2.952], [-2.087, -4.174, -2.952], [-6.262, -12.524, -2.952], [-10.436, -12.524, -2.952], [0.0, 0.0, -1.476], [-4.174, -8.349, -1.476], [-4.174, 0.0, -1.476], [-8.349, -8.349, -1.476], [-8.349, -4.174, -1.476], [-4.174, -4.174, -1.476], [-4.174, -10.436, 0.0], [-4.174, -6.262, 0.0], [-8.349, -10.436, 0.0], [-8.349, -6.262, 0.0], [-8.349, -2.087, 0.0], [-4.174, -2.087, 0.0], [-6.262, -2.087, 1.476], [-10.436, -10.436, 1.476], [-2.087, -2.087, 1.476], [-6.262, -10.436, 1.476], [-6.262, -6.262, 1.476], [-2.087, -6.262, 1.476], [-10.436, -12.524, 2.952], [-10.436, -8.349, 2.952], [-6.262, -12.524, 2.952], [-6.262, -8.349, 2.952], [-6.262, -4.174, 2.952], [-2.087, -4.174, 2.952], [-4.174, -4.174, 4.428], [-4.174, 0.0, 4.428], [-8.349, -4.174, 4.428], [0.0, 0.0, 4.428], [-4.174, -8.349, 4.428], [-8.349, -8.349, 4.428], [-4.16, -2.09, 5.92], [-8.337, -10.44, 5.946], [-8.401, -2.102, 5.898], [-4.179, -10.438, 5.923], [-4.178, -6.253, 5.878], [-8.314, -6.254, 5.874], [-2.066, -6.159, 7.296], [-2.092, -2.108, 7.456], [-6.25, -6.282, 7.371], [-6.296, -2.133, 7.324], [-10.445, -10.4, 7.42], [-6.244, -10.471, 7.447], [-10.412, -8.194, 8.765], [-6.297, -0.064, 8.785], [-6.311, -4.194, 8.842], [-6.177, -8.348, 8.898], [-2.145, -4.202, 8.943], [-2.074, -0.036, 8.982], [-8.323, -8.158, 10.265], [-4.253, -0.371, 10.333], [-4.304, -4.693, 10.393], [-8.355, -4.176, 10.418], [-12.451, -12.464, 10.44], [-4.089, -7.925, 10.419], [-11.463, -10.152, 11.453], [-9.089, -10.535, 11.53], [-7.174, -6.188, 12.367], [-2.296, -2.26, 12.469], [-10.72, -7.123, 12.608], [-7.163, -0.95, 12.81], [-6.188, -8.947, 12.864], [-5.924, -3.55, 12.847], [-4.536, -6.082, 12.922], [-4.471, -1.122, 13.056], [-2.409, -4.611, 13.03], [-8.503, -3.252, 13.082], [-8.702, -8.408, 13.124], [-4.639, -11.011, 13.164], [-6.634, -12.283, 13.737], [-10.904, -9.745, 13.852], [-8.733, -11.032, 14.084], [-8.766, -5.867, 14.29], [-4.66, -8.432, 14.516], [-4.348, -3.61, 14.507], [-8.689, -0.935, 14.554], [-2.448, -2.106, 15.109], [-10.796, -7.307, 15.141], [-6.614, -4.694, 15.151], [-10.804, -12.152, 15.164], [-6.694, -9.878, 15.19], [-4.548, -6.018, 15.719], [-8.74, -3.471, 15.769], [-4.603, -0.968, 15.802], [-8.68, -8.491, 15.826], [-4.555, -10.965, 15.944], [-6.667, -12.25, 16.592], [-6.66, -2.221, 16.569], [-2.469, -4.741, 16.612], [-6.633, -7.218, 16.582], [-10.788, -9.729, 16.638], [-0.377, -0.949, 17.348], [-4.554, -3.476, 17.272], [-8.726, -5.97, 17.244], [-4.569, -8.493, 17.329], [-8.727, -10.991, 17.364], [-2.475, -2.212, 17.988], [-6.642, -4.723, 17.99], [-2.461, -7.23, 17.996], [-6.646, -9.735, 18.042], [-10.809, -12.248, 18.009], [-4.556, -0.963, 18.817], [-8.733, -3.467, 18.79], [-4.553, -5.985, 18.807], [-8.721, -8.477, 18.83], [-4.556, -10.999, 18.842], [-6.645, -2.224, 19.473], [-2.461, -4.729, 19.476], [-6.629, -7.233, 19.5], [-10.811, -9.731, 19.501], [-6.651, -12.239, 19.528], [-4.551, -3.474, 20.16], [-8.719, -5.975, 20.171], [-4.552, -8.495, 20.208], [-8.729, -10.974, 20.221], [-0.38, -0.974, 20.201], [-2.474, -2.213, 20.998], [-6.63, -4.735, 20.994], [-2.468, -7.234, 20.972], [-6.64, -9.734, 21.053], [-10.81, -12.236, 20.985], [-8.724, -3.471, 21.672], [-4.554, -5.988, 21.731], [-8.73, -8.451, 21.72], [-4.556, -11.02, 21.725], [-4.551, -0.96, 21.728], [-2.458, -4.718, 22.312], [-6.624, -7.232, 22.415], [-10.818, -9.733, 22.396], [-6.662, -12.239, 22.426], [-6.644, -2.229, 22.339]]}, "structure_relaxed_in_r2scan": {"lattice_angstrom": [[-8.349, 0.0, 0.0], [-4.174, -12.523, 0.0], [-2.497, -3.602, 39.034]], "species": ["Ge", "Ge", "Ge", "Ge", "Ge", "Ti", "Ti", "Ti", "Ti", "Ti", "Ge", "Ge", "Ge", "Ge", "Ge", "Ge", "Ge", "Ge", "Ti", "Ti", "Ge", "Ti", "Ti", "Ti", "P", "P", "P", "P", "P", "P", "Ge", "In", "In", "In", "In", "In", "In", "P", "P", "P", "P", "P", "P", "In", "In", "In", "In", "In", "In", "P", "P", "P", "P", "P", "P", "In", "In", "In", "In", "In", "In", "P", "P", "P", "P", "P", "P", "In", "In", "In", "In", "In", "In", "P", "P", "P", "P", "P", "P", "In", "In", "In", "In", "In", "In", "P", "P", "P", "P", "P", "P", "In", "In", "In", "In", "In", "In", "P", "P", "P", "P", "P", "P", "In", "In", "In", "In", "In", "In", "P", "P", "P", "P", "P", "P", "In", "In", "In", "In", "In", "In", "P", "Ge", "Ge", "P", "P", "P", "P", "P", "Ti", "Ti", "Ge", "Ti", "Ti", "Ti", "P", "Ge", "Ge", "Ge", "Ge", "Ge", "Ge", "Ti", "Ti", "Ti", "Ti", "Ti", "Ge", "Ge", "Ge", "Ge", "Ge", "Ge", "Ge", "Ge", "Ge", "Ge", "Ti", "Ti", "Ti", "Ti", "Ti", "Ge", "Ge", "Ge", "Ge", "Ge", "Ge", "Ge", "Ge", "Ge", "Ge", "Ti", "Ti", "Ti", "Ti", "Ti", "Ge", "Ge", "Ge", "Ge", "Ge", "Ge", "Ge", "Ge", "Ge", "Ge", "Ti", "Ti", "Ti", "Ti", "Ti", "Ge", "Ge", "Ge", "Ge", "Ge"], "cartesian_positions_angstrom": [[-6.244, -12.414, -15.884], [-10.494, -9.993, -15.899], [-6.184, -2.318, -15.898], [-2.079, -4.921, -15.896], [-6.248, -7.382, -15.894], [-8.36, -8.722, -15.29], [-8.319, -3.591, -15.251], [-4.162, -6.159, -15.026], [-4.211, -11.19, -14.979], [-4.105, -1.105, -15.005], [-10.549, -7.614, -14.558], [-6.113, -4.677, -14.572], [-6.202, -9.739, -14.378], [-2.141, -2.579, -14.369], [-10.418, -12.418, -14.353], [-8.37, -1.265, -13.95], [-8.306, -11.024, -13.962], [-4.057, -3.841, -13.174], [-1.721, -5.28, -13.278], [-6.643, -6.988, -13.279], [-4.285, -8.512, -13.222], [-6.243, -12.41, -13.118], [-10.474, -9.948, -13.111], [-6.178, -2.332, -13.082], [-8.958, -7.831, -12.834], [-7.716, -4.541, -12.849], [-4.192, -6.182, -12.37], [-4.142, -11.251, -12.077], [-4.157, -1.064, -12.204], [-8.284, -0.977, -11.629], [-8.437, -11.251, -11.551], [-10.29, -6.196, -10.609], [-6.455, -6.353, -10.557], [-2.195, -1.953, -10.482], [-6.178, -10.525, -10.334], [-6.176, -2.242, -10.29], [-10.582, -10.546, -10.12], [-2.16, -4.113, -9.001], [-6.192, -8.393, -8.933], [-10.463, -8.27, -8.968], [-6.303, -4.359, -8.87], [-6.286, -0.139, -8.738], [-2.079, -0.031, -8.769], [-8.329, -8.369, -7.472], [-8.432, -4.198, -7.446], [-4.159, -8.347, -7.39], [-4.188, -4.186, -7.415], [-4.169, 0.01, -7.315], [-0.022, -0.072, -7.282], [-8.364, -6.288, -5.95], [-8.354, -2.172, -5.879], [-4.167, -6.261, -5.914], [-4.182, -2.111, -5.898], [-8.354, -10.4, -5.908], [-4.166, -10.442, -5.904], [-6.262, -10.436, -4.428], [-6.262, -6.262, -4.428], [-10.436, -10.436, -4.428], [-2.087, -6.262, -4.428], [-2.087, -2.087, -4.428], [-6.262, -2.087, -4.428], [-6.262, -8.349, -2.952], [-6.262, -4.174, -2.952], [-10.436, -8.349, -2.952], [-2.087, -4.174, -2.952], [-6.262, -12.524, -2.952], [-10.436, -12.524, -2.952], [0.0, 0.0, -1.476], [-4.174, -8.349, -1.476], [-4.174, 0.0, -1.476], [-8.349, -8.349, -1.476], [-8.349, -4.174, -1.476], [-4.174, -4.174, -1.476], [-4.174, -10.436, 0.0], [-4.174, -6.262, 0.0], [-8.349, -10.436, 0.0], [-8.349, -6.262, 0.0], [-8.349, -2.087, 0.0], [-4.174, -2.087, 0.0], [-6.262, -2.087, 1.476], [-10.436, -10.436, 1.476], [-2.087, -2.087, 1.476], [-6.262, -10.436, 1.476], [-6.262, -6.262, 1.476], [-2.087, -6.262, 1.476], [-10.436, -12.524, 2.952], [-10.436, -8.349, 2.952], [-6.262, -12.524, 2.952], [-6.262, -8.349, 2.952], [-6.262, -4.174, 2.952], [-2.087, -4.174, 2.952], [-4.174, -4.174, 4.428], [-4.174, 0.0, 4.428], [-8.349, -4.174, 4.428], [0.0, 0.0, 4.428], [-4.174, -8.349, 4.428], [-8.349, -8.349, 4.428], [-4.151, -2.087, 5.928], [-8.326, -10.436, 5.952], [-8.396, -2.102, 5.898], [-4.168, -10.434, 5.916], [-4.167, -6.25, 5.877], [-8.297, -6.249, 5.879], [-2.051, -6.146, 7.296], [-2.077, -2.109, 7.472], [-6.229, -6.267, 7.386], [-6.293, -2.128, 7.328], [-10.438, -10.397, 7.426], [-6.225, -10.464, 7.454], [-10.393, -8.182, 8.768], [-6.318, -0.059, 8.802], [-6.271, -4.176, 8.862], [-6.111, -8.334, 8.908], [-2.113, -4.204, 8.965], [-2.064, -0.028, 8.988], [-8.28, -8.15, 10.223], [-4.253, -0.343, 10.329], [-4.265, -4.661, 10.423], [-8.309, -4.234, 10.442], [-12.45, -12.453, 10.467], [-4.033, -7.857, 10.444], [-11.415, -10.121, 11.461], [-9.046, -10.488, 11.413], [-7.148, -6.324, 12.35], [-2.309, -2.286, 12.392], [-10.713, -7.094, 12.632], [-7.165, -0.924, 12.816], [-6.193, -8.997, 12.845], [-5.963, -3.588, 12.814], [-4.541, -6.053, 12.955], [-4.514, -1.197, 13.047], [-2.444, -4.571, 13.143], [-8.505, -3.263, 13.102], [-8.679, -8.46, 13.14], [-4.64, -11.04, 13.144], [-6.638, -12.364, 13.604], [-10.911, -9.738, 13.837], [-8.728, -11.073, 13.995], [-8.774, -5.921, 14.271], [-4.688, -8.47, 14.531], [-4.428, -3.578, 14.532], [-8.705, -0.954, 14.567], [-2.458, -2.145, 15.073], [-10.836, -7.32, 15.137], [-6.645, -4.737, 15.078], [-10.804, -12.188, 15.101], [-6.728, -9.901, 15.172], [-4.582, -6.019, 15.732], [-8.75, -3.498, 15.783], [-4.601, -0.974, 15.814], [-8.715, -8.505, 15.828], [-4.572, -11.002, 15.905], [-6.671, -12.278, 16.61], [-6.664, -2.247, 16.538], [-2.498, -4.761, 16.597], [-6.658, -7.239, 16.559], [-10.81, -9.766, 16.628], [-0.385, -0.996, 17.333], [-4.58, -3.497, 17.291], [-8.752, -5.999, 17.213], [-4.593, -8.515, 17.306], [-8.739, -11.014, 17.329], [-2.485, -2.26, 17.997], [-6.666, -4.754, 17.981], [-2.488, -7.252, 17.99], [-6.662, -9.764, 18.044], [-10.824, -12.27, 18.001], [-4.566, -1.0, 18.797], [-8.746, -3.501, 18.796], [-4.58, -5.999, 18.804], [-8.743, -8.495, 18.786], [-4.571, -11.019, 18.8], [-6.665, -2.246, 19.461], [-2.488, -4.746, 19.469], [-6.658, -7.257, 19.485], [-10.831, -9.753, 19.453], [-6.66, -12.265, 19.477], [-4.578, -3.497, 20.182], [-8.75, -6.004, 20.164], [-4.573, -8.526, 20.181], [-8.742, -10.987, 20.177], [-0.391, -0.99, 20.188], [-2.496, -2.233, 20.969], [-6.652, -4.763, 20.972], [-2.492, -7.258, 20.943], [-6.658, -9.759, 21.029], [-10.822, -12.248, 20.941], [-8.745, -3.498, 21.653], [-4.571, -6.011, 21.713], [-8.757, -8.493, 21.661], [-4.558, -11.028, 21.68], [-4.576, -0.974, 21.708], [-2.486, -4.744, 22.295], [-6.657, -7.244, 22.376], [-10.832, -9.758, 22.442], [-6.666, -12.264, 22.375], [-6.657, -2.246, 22.311]]}}], "notes_on_the_results": {"notes": ["in cells 1, 3 and 4 the two interfaces together are rich in the semiconductor's anions, as the search could choose among a face's endings and add atoms; a real contact with fewer to draw on could have another barrier", "in 2 of its 4 cells the two crystals have mixed, so the interface isn't abrupt: the barrier there is that of the mixed layer found, and not of the contact's own crystal and face, and the interface energy includes the heat of that reaction, as far as this thin cell and short search let it go", "the search could add or remove atoms at the chemical potentials given, as if from a reservoir, and the interface energy includes what that gained; had the two crystals been their only source, with pure elements left over, the same cells would give 1.29 J/m², or less if those elements reacted in turn"]}, "run_times": ["structure search with the learned potential PET-MAD, 6 runs (125 to 198 atoms): 558 to 1,440 s each on 16 vCPUs (AMD EPYC).", "r²SCAN relaxation in our DFT code, 2 runs (187 to 193 atoms): 245 to 633 s each on 16 vCPUs (AMD EPYC, Intel Xeon).", "r²SCAN single point in our DFT code (193 atoms): 187 s on 60 vCPUs (AMD EPYC).", "r²SCAN single point in our DFT code, 3 runs (187 to 198 atoms): 106 to 128 s each on 60 vCPUs (AMD EPYC).", "r²SCAN relaxation in our DFT code, 2 runs (197 to 198 atoms): 281 to 391 s each on 60 vCPUs (AMD EPYC)."]}